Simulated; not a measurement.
{"formula": "Ga3AlN4", "space_group": "Cm", "property": "Bader charges", "method": {"name": "r²SCAN, with Bader's analysis of the density", "program": "our DFT code", "known_error": "In our tests on over 100 crystals, our DFT code's and VASP's mean charges of an element differed by 0.01 e in the median, and by about 0.3 e at most, in perchlorates, where our DFT code's match a calculation with all the electrons."}, "notes": ["Sites are numbered by element in the order of the structure's list, and are given only where an element's atoms differ by 0.05 e or more.", "A Bader charge is not an oxidation state: in a salt it's usually smaller, and in an alloy it also counts how the atoms share the space.", "Our own script averages the atoms' charges, and gives any maximum of the density on a bond between two like atoms of a non-metal or metalloid to those atoms.", "The remaining notes are on the crystal's structure and ground state.", "The gap in r²SCAN is typically 20 to 30% too narrow, by our tests."], "values": {"mean_charges_e": {"Ga": 1.65, "Al": 2.48, "N": -1.86}, "charges_of_unlike_sites_e": {"N1": -2.06, "N2": -1.67, "N3": -1.86, "N4": -1.86}, "mean_basin_volumes_Å3": {"Ga": 9.1, "Al": 3.9, "N": 14.4}}, "structure": {"cell": {"a": 11.647, "b": 3.164, "c": 5.477, "beta": 118.05}, "sites": [["Ga", "2a", 0, 0, 0], ["Ga", "2a", 0.2487, 0, 0.5817], ["Ga", "2a", 0.498, 0, 0.4964], ["Al", "2a", 0.7482, 0, 0.0808], ["N", "2a", 0.1908, 0, 0.1837], ["N", "2a", 0.4379, 0, 0.7712], ["N", "2a", 0.6879, 0, 0.6937], ["N", "2a", 0.9332, 0, 0.2651]], "relaxed_in": "r²SCAN", "starting_structure": "an ordered model of a disordered alloy, made by putting other elements into a structure from the Materials Project or the Crystallography Open Database and relaxing it with the learned potential PET-OMat"}, "ground_state": {"method": "r²SCAN", "program": "our DFT code", "energy_above_hull_meV_per_atom": 4, "magnetic_order": "none"}, "run_times": {"this_property": ["Our DFT code, r²SCAN single point with Bader charges (8 atoms, 432 k-points): 18 s on 4 vCPUs (AMD EPYC)."]}}